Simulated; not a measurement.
{"formula": "Mn2Fe21B6", "space_group": "Fm-3m", "property": "plasma frequency and Fermi velocity", "method": {"name": "r²SCAN", "program": "The DFT code and BoltzTraP2 26.3.1", "known_error": "In our tests on 28 metals, its plasma frequencies missed the measured ones by 13% in the median and were mostly too high, most of all in the magnets Fe and FeSn, at 1.7 and 2.6 times the measured."}, "notes": ["BoltzTraP2 interpolated the bands from 1059 irreducible k-points. The sums over the Fermi surface are at 300 K, without spin–orbit coupling. The plasma frequency is Drude's, unscreened. All electrons are taken to have one mean free path λ, which isn't calculated. Correlations that make electrons heavier are left out.", "These are the figures of the magnetic order that is given, and can change much with that order.", "The remaining notes are on the crystal's structure and ground state.", "r²SCAN puts the magnetic metals Cr, Fe and Co too low in energy beside many of their compounds, so one that has been made can seem unstable, most of all where that element is among its competing phases.", "r²SCAN can give a metal moments that are too large, or that the real one lacks, and can choose the wrong order."], "caution": "The crystal's structure or ground state is in some doubt; see the notes after the results.", "structure": {"cell": {"a": 10.677}, "sites": [["Mn", "8c", 0.25, 0.25, 0.25], ["Fe", "4a", 0, 0, 0], ["Fe", "32f", 0.3841, 0.3841, 0.3841], ["Fe", "48h", 0, 0.1715, 0.1715], ["B", "24e", 0.2755, 0, 0]], "relaxed_in": "r²SCAN", "starting_structure": "a calculated one from the Alexandria database"}, "values": {"plasma_frequency_eV": 3.03, "rms_fermi_velocity_1e5_m_per_s": 2.22, "resistivity_times_mean_free_path_1e-16_ohm_m2": 16.1, "spin_polarisation_of_current_percent": 75}, "ground_state": {"method": "r²SCAN", "program": "dft", "energy_above_hull_meV_per_atom": 52, "magnetic_order": "ferrimagnetic", "kind_of_order_is_decided_in_this_method": false}, "notes_on_the_results": {"notes": ["The mean plasma frequency is 2.84 eV for the majority spin and 1.07 eV for the minority spin, which add in squares. In these sums the two spins have 0.23 and 0.52 states per eV and atom, with root-mean-square velocities of 3.78 and 0.94 × 10⁵ m/s. With one relaxation time, the current's spin polarisation is 75%, in favour of the majority spin.", "The remaining notes are on the crystal's structure and ground state.", "The magnetic order is undecided, since the lowest states are too close to rank with confidence."]}, "run_times": {"this_property": ["r²SCAN single point with band energies, 23 runs (29 atoms, 7×7×7 k-mesh, spin-polarised): from 28 s (bands at 16 k-points) to 1.9 min (bands at 160 k-points) on 16 vCPUs (AMD EPYC), summing to 31 min.", "BoltzTraP2, band interpolation and Boltzmann transport, 6 runs (29 atoms): from 8 s (20 bands, 16 irreducible k-points) to 50 s (22 bands, 1,059 irreducible k-points) on 4 vCPUs (AMD EPYC), summing to 1.7 min.", "Together these used 8.5 vCPU-hours."]}}